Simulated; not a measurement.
{"material": "amorphous Ge₄₈As₂₀S₂₀Se₁₂", "family": "selector and phase-change alloys", "design": {"base": "Ge", "second": "S", "second_percent": 20, "third": "Se", "third_percent": 12, "fourth": "As", "fourth_percent": 20}, "nominal_atomic_percent": {"As": 20.0, "Ge": 48.0, "S": 20.0, "Se": 12.0}, "method": "A learned potential (a NEP) cooled 6 melts of about 100 atoms (starting temperature 1200 K) at 0.7 K/ps, under 0.3 GPa, and another, PET-MAD, annealed them. r²SCAN+rVV10 then relaxed each glass's atoms and volume at 0 K. The melts were cooled under a load, which was chosen to bring six trial glasses near their measured densities. So fast a quench leaves more disorder than a real glass has, and the composition may really crystallise or unmix. The cells were relaxed in r²SCAN+rVV10 at one k-point, without spin, first by VASP and then more tightly by our DFT code, which moved a cell's atoms by up to 0.20 Å. The density, the neighbours, the spectrum and HSE06's levels are our DFT code's, of the cells as it left them. The moduli, the formation energy and any dielectric constant are VASP's, of the cells as VASP had left them. A cell counts as relaxed if no force is over 0.15 eV/Å. A learned potential proposes how the ions follow a strain or a field, and directions in which it slides are pinned. That can leave one cell's modulus a fifth too high. The moduli are Voigt's averages, an upper bound. Neighbours are counted within 0.4 Å of the sum of their covalent radii but not across four-membered rings, and their means are over the atoms. The mean bond length averages each kind of bond's median. The formation energy is from the elements' crystals and molecules, whose runs had their own cutoff and k-meshes, with no correction. The electrons' responses are plain r²SCAN's. The spectrum is our DFT code's, of independent electrons on a 2×2×2 mesh, with the empty bands raised by HSE06's shift. Tauc's line is fitted where α is 100,000 to 400,000 per cm. The index is at 1550 nm, from that spectrum alone. The index leaves out the defects' absorption, below the Tauc gap or under 0.25 eV in r²SCAN. A nearly gapless cell's index can be a fifth from the others'. In plain r²SCAN the mean gap of the cells is 0.49 eV at Γ, but 0.30 eV on the spectrum's mesh, so a gap at Γ can overstate a cell's band gap.", "check_against_measurements": {"summary": "Against measurements on chalcogenide films and glasses, this method's mean error, and its root-mean-square error in a change, were: density 3% low and 4% (32 cases, and 1 with no value); Young's modulus 14% low and 20% (32 cases); index 7% high and 11% (18 cases); dielectric constant κ 4% high and 24% (8 cases, and 2 with no value); Tauc gap 22% low and 29% (27 cases). Over amorphous materials of all sorts, they were 1% high and 2% for 50 bond lengths, and 1% high and 13% for 53 coordination numbers. Between like materials the Tauc gap did no better than predicting no change. There were too few cases to judge dielectric constant κ. No formation energy or thermal conductivity was compared. The check didn't have our DFT code's relaxation, spectra and levels, so the errors with those are untested.", "properties": {"density": {"bar": "met", "least_change_taken_as_resolved": "10%"}, "Young's modulus": {"bar": "missed, with an error in a change of 20%, against a bar of 13% and 44% for predicting no change", "least_change_taken_as_resolved": "22%"}, "refractive index": {"bar": "missed, with an error in a change of 11%, against a bar of 3.5% and 22% for predicting no change", "least_change_taken_as_resolved": "13%"}, "mean bond length": {"bar": "missed, with an error in a change of 2.7% among films, against a bar of 2% and 22% for predicting no change", "least_change_taken_as_resolved": "4%"}, "mean coordination number": {"bar": "missed, with an error in a change of 13% (15% among films), against a bar of 10% and 69% for predicting no change", "least_change_taken_as_resolved": "17%"}}, "failed": {"Tauc gap, between like materials": "an error in a change of 29%, against a bar of 9% and 24% for predicting no change"}}, "density_g_per_cm3": {"mean": 4.469, "standard_error": 0.018, "cells": 6}, "youngs_modulus_gpa": null, "refractive_index": null, "tauc_gap_ev": {"mean": 0.626, "standard_error": 0.06, "cells": 6}, "mean_coordination": {"mean": 3.163, "standard_error": 0.008, "cells": 6}, "mean_bond_length_angstrom": {"mean": 2.426, "standard_error": 0.003, "cells": 6}, "formation_energy_ev_per_atom": {"mean": -0.044, "standard_error": 0.003, "cells": 6}, "reuss_lower_bound_on_youngs_modulus_gpa": null, "neighbours": {"As": {"As": {"number": 0.9, "median_distance_angstrom": 2.489}, "Ge": {"number": 2.183, "median_distance_angstrom": 2.486}, "Se": {"number": 0.067, "median_distance_angstrom": 2.43}}, "Ge": {"As": {"number": 0.91, "median_distance_angstrom": 2.486}, "Ge": {"number": 1.375, "median_distance_angstrom": 2.512}, "S": {"number": 0.948, "median_distance_angstrom": 2.292}, "Se": {"number": 0.528, "median_distance_angstrom": 2.431}}, "S": {"Ge": {"number": 2.275, "median_distance_angstrom": 2.292}}, "Se": {"As": {"number": 0.111, "median_distance_angstrom": 2.43}, "Ge": {"number": 2.111, "median_distance_angstrom": 2.431}}}, "spectrum": {"note": "Near and below the gap it includes the defect states that so fast a quench leaves. There one cell's transition can dominate, and so coarse a mesh can exaggerate it. Points that those lowest transitions dominate are left out.", "photon_energy_ev": [0.1, 1.1, 1.6, 2.1, 2.6, 3.1, 3.6], "epsilon_2": [0.0, 4.026, 6.731, 8.44, 9.86, 10.929, 11.972]}, "each_cells_hse06_gap_between_levels_at_gamma_ev": [0.698, 0.444, 0.714, 1.148, 0.708, 0.71], "hse06_shift_of_the_spectrum_ev": 0.321, "each_cells_refractive_index": [4.092, 3.389, null, 3.623, 4.132, 4.164], "notes_on_the_results": {"why_null": "Values of refractive_index and each_cells_refractive_index that aren't known to be sound are left out. Values of youngs_modulus_gpa and reuss_lower_bound_on_youngs_modulus_gpa that aren't known to be sound are left out.", "remarks": ["Cell 1 gave no response to a field. As VASP had left it, its ε∞ was very uneven or far too large, as a level in the gap can make it, and is left out.", "Cell 2 gave no response to a field. As VASP had left it, its gap in r²SCAN is under 0.25 eV, which is too narrow for a finite field.", "Cell 3 gave no response to a field. As VASP had left it, its gap in r²SCAN is under 0.25 eV on the spectrum's finer mesh, which is too narrow for a finite field, and its response is left out.", "HSE06's highest filled and lowest empty levels at Γ may be a defect's.", "HSE06's shift is how much further apart it puts the six levels on each side of the gap, on average, than r²SCAN does.", "Tauc's line is fitted to the cells' mean r²SCAN spectrum of independent electrons, raised by HSE06's shift, where α is 100,000 to 400,000 cm⁻¹.", "The cells that have a spectrum have a mean density of 4.469 g/cm³."]}, "run_times": ["melt and quench on a learned NEP in LAMMPS, and an anneal on PET-MAD-S 1.6, 6 runs (100 atoms): 921 to 1,142 s each on 4 vCPUs (AMD EPYC, Intel Xeon).", "r²SCAN+rVV10 relaxation in our DFT code, 6 runs (100 atoms): 52 to 105 s each on 8 vCPUs (AMD EPYC).", "r²SCAN optical spectrum and HSE06 levels in our DFT code, 6 runs (100 atoms): 80 to 147 s each on 16 vCPUs (AMD EPYC)."]}